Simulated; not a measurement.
{"subject": "GaP with O on 3.12% of the P sites (7.7×10²⁰ cm⁻³)", "series": ["Dopants on 3.12% of the P sites of GaP (7.7×10²⁰ cm⁻³)", "O on P in GaP"], "host": {"name": "GaP", "space_group": "F-43m", "conventional_vectors_ang": {"a": [5.452, 0.0, 0.0], "b": [0.0, 5.452, 0.0], "c": [0.0, 0.0, 5.452]}, "about": "Its lattice was relaxed beforehand in our DFT code, with r²SCAN.", "conduction_edge_at": "0.86 of the way from Γ to X", "valence_edge_at": "Γ"}, "cell": {"about": "One neutral dopant in a periodic cell with the undoped lattice, so the dopants form an ordered array, all of them substitutional, with no pairs, clusters or compensating defects. It doesn't show whether so much can be dissolved, or how much of it would be active in a real sample. In particular, one neutral dopant can't form a negative DX centre by taking another's electron.", "formula": "Ga32P31O", "nearest_dopants_apart_ang": 10.9, "vectors_ang": [[10.904, 0.0, 0.0], [0.0, 10.904, 0.0], [0.0, 0.0, 10.904]]}, "structure": {"method": "r²SCAN in VASP 6.6.1 (our patched build), on a k-mesh of 3×3×3, through Γ, with our own optimiser. PBEsol first relaxed 6 starts with no symmetry in a cell of 64 atoms: the dopant on its site, with its neighbours moved out or in, with a bond broken in either of two ways, and shaken. r²SCAN then relaxed the lowest few there, each with the symmetry that it nearly had, and the best once more with no symmetry and a bond stretched. A form with less symmetry is taken only if it's lower by about 0.03 eV. In r²SCAN, a dopant whose valence differs from the replaced atom's began with a moment, and unless one is given lost it, or was lower without it. A hybrid's own relaxation, which wasn't run, might trap a carrier that this leaves free.", "site": "P site, beside 4 Ga", "point_group": "-43m", "keeps_the_site's_symmetry": true, "dopant's_move_ang": 0.0, "bonds_ang": ["Ga 2.150", "Ga 2.150", "Ga 2.150", "Ga 2.150"], "the_replaced_atom's_bonds_ang": ["Ga 2.361", "Ga 2.361", "Ga 2.361", "Ga 2.361"], "atoms_near_the_dopant_ang": ["O 0.000 0.000 0.000", "Ga 1.241 1.241 -1.241", "Ga 1.241 -1.241 1.241", "Ga -1.241 1.241 1.241", "Ga -1.241 -1.241 -1.241", "P 0.001 2.684 2.684", "P -0.001 2.684 -2.684", "P -0.001 -2.684 2.684", "P 0.001 -2.684 -2.684", "P 2.684 0.001 2.684", "P 2.684 -0.001 -2.684", "P 2.684 2.684 0.001", "P 2.684 -2.684 -0.001", "P -2.684 -0.001 2.684", "P -2.684 0.001 -2.684", "P -2.684 2.684 -0.001", "P -2.684 -2.684 0.001"]}, "lattice_strain": {"method": "r²SCAN in VASP 6.6.1 (our patched build): the doped cell's stress, less the undoped cell's and corrected for the plane waves' cutoff and the forces left on its atoms, over the host's stiffness. This is the strain that would free the cell, to first order, averaged over the dopant's orientations. It includes the free carriers' own effect. The bands below are at the undoped lattice, and the gap's further change is the undoped host's under this strain, in r²SCAN.", "known_error": "Against measured lattices, for 17 dopants in Si, Ge, diamond, GaAs, GaSb and two oxides, the median error in the strain over the dopants' density was 0.25 Å³, or 9%, with every sign right, which passed our check. In those oxides, Nb's in SrTiO₃ was 1% too large, and Sn's in In₂O₃ 37% too small. It has no layered host.", "mean_linear_strain_percent": -0.394, "linear_strain_over_the_dopants'_density_ang3": -5.11, "gap's_further_change_eV": -0.02}, "bands": {"method": "Each method is a self-consistent run in VASP 6.6.1 (our patched build) on the structure above, with a Gaussian smearing of 0.08 eV and no spin–orbit coupling. Our own script unfolds its orbitals by projecting them on the host's Bloch states. A doped cell's band edge is where most of the weight of the host's edge state has gone, so the dopant's own states may lie in the gap beyond it. Where the dopant splits degenerate states, an edge or valley is the mean of those that fold onto one k-point of the cell. Changes are from the same cell with no dopant, and an edge's own shift is against the mean potential at the cores of the host's atoms beyond the dopant's neighbours. A share on an atom is that of the weight within all the atoms' spheres. Carriers count as free where over half of their orbital (or 35%, if that gives a whole number of them) lies on the host's few states nearest the edge, or nearly all on its nearest dozen, and the edge itself holds some. Two filled orbitals that share one such state evenly count as one. The plane waves reach 430 eV, with the PAW files Ga_d_GW, O_GW and P_GW. The array folds host states near the conduction edge onto each other, and the dopant's self-consistent potential mixes them. The scattering potential is the root-mean-square matrix element between those that first become nearly level, about 0.03 eV from the edge and 1.15 Å⁻¹ apart, times the cell's volume. Where a second band is nearly level at the same wavevector, the mean includes the element with it too, which may be zero by symmetry. In the Born approximation the rate of scattering between them goes as its square. It isn't a mobility, and says nothing of scattering between other states. It's left out where the dopant mixes them strongly with further levels. Levels are from the doped cell's valence edge, and their ranges are over the k-points that were run. The dopant's own are the states with over a quarter of their weight on it, within the energies that were looked at.", "known_error": "Which of a dopant's carriers are bound, and its own levels, weren't checked against measurements, and one dopant in a cell can't be a mixture of charge states. Mo on 6.25% of In₂O₃'s In sites has no free electrons here in HSE06, though measured Mo-doped films have 2 to 5×10²⁰ cm⁻³. In our tests on F in ZnO and Al in Si, a cutoff of 620 eV with finer grids moved the meta-GGAs' change of gap, Fermi level and mass by at most 1%. For Al in 54 atoms of Si, a finer k-mesh moved HSE06's by 3%, 1% and under 1%. The array's shape matters. For 147 dopants in two shapes of cell, scaled to one concentration, r²SCAN's change of gap differed by a median of 0.012 eV (28% of it), and for one in ten by over 0.04 eV, or more than its own size. ", "r²SCAN, a meta-GGA": {"k_mesh": "6×6×6, shifted off Γ", "spin": "It was started with a moment, and lost it.", "outcome": "It gives no free carriers to the host's bands. The Fermi level lies in a partly filled band of the dopant's own making.", "undoped_gap_eV": 1.85, "gap_change_eV": 0.127, "conduction_edge": {"shift_eV": 0.052, "weight_kept_percent": 93, "on_the_dopant_percent": 0.1}, "valence_edge": {"shift_eV": -0.075, "weight_kept_percent": 94, "on_the_dopant_percent": 1.1}, "next_valleys": [{"band": "conduction", "at": "L", "from_the_edge_when_undoped_eV": 0.184, "change_eV": null}, {"band": "conduction", "at": "Γ", "from_the_edge_when_undoped_eV": 0.486, "change_eV": -0.13}], "conduction_band_at_the_level_that_one_electron_for_each_dopant_would_reach": {"slope_over_the_undoped_band's": 0.86, "at_each_pair_of_k_points": [1.14, 0.81, 0.81, 0.8], "with_only_the_seven_nearest_put_down_to_the_array": 0.85, "with_the_array's_own_slowing": 0.79, "weight_kept_percent": 84, "on_the_dopant_percent": 2.1, "mostly_in_its_shell": "p", "on_the_replaced_atom_when_undoped_percent": 1.2}, "scattering_potential_for_electrons_eV_ang3": 28.0, "impurity_bands_in_the_gap": [{"mean_eV": 1.28, "range_eV": [0.79, 1.41], "filled_percent": 50, "on_the_dopant_percent": 8, "on_its_neighbours_percent": 37, "can_hold_electrons": 2}], "energies_looked_at_eV": [-1.2, 3.0], "notes": ["It may also have a state with a moment, as another method does. Their energies weren't compared."]}, "TASK, a meta-GGA made for band gaps": {"k_mesh": "6×6×6, shifted off Γ", "spin": "It was started with a moment, and the array's moments are all parallel. An edge's level is the two spins' mean.", "outcome": "It gives no free carriers.", "moment_bohr_magnetons": {"cell": 0.85, "in_the_dopant's_sphere": -0.02, "in_its_neighbours'": 0.27}, "undoped_gap_eV": 2.371, "gap_change_eV": 0.123, "conduction_edge": {"shift_eV": 0.047, "weight_kept_percent": 90, "on_the_dopant_percent": 0.4, "minority_spin_over_majority_eV": 0.041}, "valence_edge": {"shift_eV": -0.076, "weight_kept_percent": 94, "on_the_dopant_percent": 1.0, "minority_spin_over_majority_eV": 0.01}, "gap_between_the_cell's_filled_and_empty_bands_at_the_k_points_run_eV": -0.167, "next_valleys": [{"band": "conduction", "at": "L", "from_the_edge_when_undoped_eV": 0.232, "change_eV": null}, {"band": "conduction", "at": "Γ", "from_the_edge_when_undoped_eV": 0.797, "change_eV": null}], "scattering_potential_for_electrons_eV_ang3": 28.0, "impurity_bands_in_the_gap": [{"spin": "majority", "mean_eV": 1.51, "range_eV": [1.07, 1.63], "filled_percent": 93, "on_the_dopant_percent": 9, "on_its_neighbours_percent": 38, "can_hold_electrons": 1}, {"spin": "minority", "mean_eV": 1.91, "range_eV": [1.46, 2.04], "filled_percent": 7, "on_the_dopant_percent": 8, "on_its_neighbours_percent": 37, "can_hold_electrons": 1}], "energies_looked_at_eV": [-1.1, 3.5], "notes": ["The cell's own gap is negative, as its filled and empty bands overlap."]}, "LAK, a meta-GGA made for gaps and bonding": {"k_mesh": "6×6×6, shifted off Γ", "spin": "It was started with a moment, and lost it.", "outcome": "It gives no free carriers to the host's bands. The Fermi level lies in a partly filled band of the dopant's own making.", "undoped_gap_eV": 2.245, "gap_change_eV": 0.121, "conduction_edge": {"shift_eV": 0.05, "weight_kept_percent": 93, "on_the_dopant_percent": 0.2}, "valence_edge": {"shift_eV": -0.071, "weight_kept_percent": 94, "on_the_dopant_percent": 1.0}, "next_valleys": [{"band": "conduction", "at": "L", "from_the_edge_when_undoped_eV": 0.23, "change_eV": null}, {"band": "conduction", "at": "Γ", "from_the_edge_when_undoped_eV": 0.665, "change_eV": null}], "conduction_band_at_the_level_that_one_electron_for_each_dopant_would_reach": {"slope_over_the_undoped_band's": 0.8, "at_each_pair_of_k_points": [1.14, 0.74, 0.73, 0.72], "with_only_the_seven_nearest_put_down_to_the_array": 0.78, "with_the_array's_own_slowing": 0.74, "weight_kept_percent": 76, "on_the_dopant_percent": 2.8, "mostly_in_its_shell": "p", "on_the_replaced_atom_when_undoped_percent": 1.2}, "scattering_potential_for_electrons_eV_ang3": 30.0, "impurity_bands_in_the_gap": [{"mean_eV": 1.58, "range_eV": [1.15, 1.69], "filled_percent": 50, "on_the_dopant_percent": 8, "on_its_neighbours_percent": 39, "can_hold_electrons": 2}], "energies_looked_at_eV": [-1.2, 3.4], "notes": ["It may also have a state with a moment, as another method does. Their energies weren't compared."]}, "no_result": {"HSE06": "It wasn't run in this cell."}, "agreement": "The methods agree on the number of free carriers. At the undoped lattice the gap widens in r²SCAN, TASK and LAK."}, "run_times": ["PBEsol relaxation of a doped cell in VASP, 6 runs (64 atoms): 218 to 569 s each on 8 vCPUs (AMD EPYC).", "r²SCAN relaxation of a doped cell in VASP, 3 runs (64 atoms): 609 to 5,207 s each on 32 vCPUs (AMD EPYC).", "r²SCAN bands of the doped cell in VASP, 2 runs (64 atoms): 639 to 1,746 s each on 32 vCPUs (AMD EPYC).", "r²SCAN stress of the doped cell in VASP (64 atoms): 5,392 s on 32 vCPUs (AMD EPYC).", "r²SCAN stress of the undoped cell in VASP (64 atoms): 1,033 s on 32 vCPUs (Intel Xeon).", "r²SCAN bands of the undoped cell in VASP (64 atoms): 984 s on 32 vCPUs (AMD EPYC).", "TASK bands of the doped cell in VASP (64 atoms): 2,468 s on 32 vCPUs (AMD EPYC).", "TASK bands of the undoped cell in VASP (64 atoms): 3,994 s on 32 vCPUs (AMD EPYC).", "LAK bands of the doped cell in VASP (64 atoms): 3,388 s on 32 vCPUs (Intel Xeon).", "LAK bands of the undoped cell in VASP (64 atoms): 972 s on 32 vCPUs (AMD EPYC)."]}